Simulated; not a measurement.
{"formula": "K4Ge(P2S6)2", "space_group": "C2/c", "property": "surface energy and band edges", "of": {"face": "(1 1 0)", "termination": "S, with K at 0.34 Å and 2 S at 1.09 Å beneath it as cut"}, "method": {"name": "r²SCAN+rVV10 on a slab, with HSE06 for the band edges that are marked so", "program": "dft", "known_error": "In our tests on ten faces, ionisation energies were on average 0.4 eV off in HSE06 and 0.8 in r²SCAN, and up to 1.1 and 1.7 too low (MgO), and seven faces' affinities 0.3 and 0.4 eV off on average, and up to 0.9 and 1.2; the surface energy is untested."}, "notes": ["The cut isn't flat, but goes round some atoms.", "The cut breaks 12.2 K–S (3.17 to 3.90 Å) bonds per nm², for the two new faces together.", "The slab is bare and stoichiometric. A learned potential (PET-OMat) chose its cut and starting positions, from which r²SCAN+rVV10 relaxed it, with its middle held. A reconstruction may have been missed.", "The remaining notes are on the crystal's structure and ground state.", "The gap in r²SCAN+rVV10 is typically 20 to 30% too narrow, by our tests."], "values": {"surface_energy_J_per_m2": 0.18, "ionisation_energy_eV": 5.56, "electron_affinity_eV": 3.12, "ionisation_energy_hse06_eV": 5.98, "electron_affinity_hse06_eV": 2.81, "gap_at_face_eV": 2.44, "tensile_surface_stress_averaged_over_directions_N_per_m": 0.1, "outer_atoms_move_out_from_slab_middle_A": {"S": -0.1}}, "structure": {"cell": {"a": 11.992, "b": 7.764, "c": 23.176, "beta": 99.81}, "sites": [["K", "8f", 0.0972, 0.0883, 0.1857], ["K", "8f", 0.1845, 0.4766, 0.545], ["Ge", "4e", 0, 0.541, 0.25], ["P", "8f", 0.0963, 0.2844, 0.8748], ["P", "8f", 0.1494, 0.437, 0.3839], ["S", "8f", 0.0409, 0.2999, 0.4199], ["S", "8f", 0.0678, 0.323, 0.6789], ["S", "8f", 0.0789, 0.2067, 0.9532], ["S", "8f", 0.1444, 0.3748, 0.2918], ["S", "8f", 0.1915, 0.1484, 0.8289], ["S", "8f", 0.1906, 0.0686, 0.5777]], "relaxed_in": "r²SCAN+rVV10", "starting_structure": "a measured one from the Crystallography Open Database", "slab": {"atoms": 126, "thickness_A": 19.5, "surface_cell": {"a": 7.14, "b": 23.26, "gamma": 99.5}}}, "ground_state": {"method": "r²SCAN+rVV10", "program": "dft", "energy_above_hull_meV_per_atom": 0, "magnetic_order": "none"}, "run_times": {"this_property": ["The learned potential PET-OMat, first guess at the structure, which DFT may not use (42 atoms): 15 s on 4 vCPUs (AMD EPYC).", "The learned potential PET-OMat, screening and relaxations of candidate slabs, 4 runs: from 2.1 min (at most 128 atoms, 1 face) to 14 min (at most 128 atoms, 13 faces) on 16 vCPUs (AMD EPYC), summing to 28 min.", "r²SCAN+rVV10 relaxation in a fixed cell, 6 runs (cell with vacuum): from 42 s (42 atoms, 9 k-points, 7 steps) to 1.9 min (126 atoms, 3 k-points, 7 steps) on 16 vCPUs (AMD EPYC), summing to 7.0 min.", "r²SCAN+rVV10 single point, 12 runs: from 9 s (42 atoms, 12 k-points) to 55 s (126 atoms, 3 k-points, cell with vacuum) on 16 vCPUs (AMD EPYC), summing to 4.9 min.", "r²SCAN+rVV10 single point with band energies, 5 runs: from 11 s (42 atoms, 9 k-points, bands at 1 k-point) to 2.2 min (126 atoms, 3 k-points, bands at 11 k-points, cell with vacuum) on 16 vCPUs (AMD EPYC), summing to 5.7 min.", "HSE06 single point with band energies (42 atoms, 9 k-points, bands at 2 k-points): 40 s on 32 vCPUs (AMD EPYC).", "HSE06 single point, 3 runs (cell with vacuum): from 53 s (42 atoms, 4 k-points) to 3.2 min (84 atoms, 2 k-points) on 16 vCPUs (AMD EPYC), summing to 6.5 min.", "Together these used 14 vCPU-hours.", "These runs were for 3 cuts of its faces together."]}}